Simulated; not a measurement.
{"formula": "Ta2Co3Ga", "space_group": "P6_3/mmc", "property": "Bader charges", "method": {"name": "r²SCAN, with Bader's analysis of the density", "program": "our DFT code", "known_error": "In our tests on over 100 crystals, our DFT code's and VASP's mean charges of an element differed by 0.01 e in the median, and by about 0.3 e at most, in perchlorates, where our DFT code's match a calculation with all the electrons."}, "notes": ["A Bader charge is not an oxidation state: in a salt it's usually smaller, and in an alloy it also counts how the atoms share the space.", "Our own script averages the atoms' charges, and gives any maximum of the density on a bond between two like atoms of a non-metal or metalloid to those atoms.", "Electrons between the atoms, as in an electride, count as an atom's unless the density has a maximum there.", "The values leave out spin–orbit coupling.", "The remaining notes are on the crystal's structure and ground state.", "r²SCAN puts the magnetic metals Cr, Fe and Co too low in energy beside many of their compounds, so one that has been made can seem unstable, most of all where that element is among its competing phases.", "r²SCAN can give a metal moments that are too large, or that the real one lacks, and can choose the wrong order."], "values": {"mean_charges_e": {"Ta": 0.84, "Co": -0.42, "Ga": -0.41}, "mean_basin_volumes_Å3": {"Ta": 15.3, "Co": 12.4, "Ga": 13.7}}, "structure": {"cell": {"a": 4.825, "c": 8.082}, "sites": [["Ta", "4f", "1/3", "2/3", 0.0695], ["Co", "6h", 0.827, 0.654, 0.25], ["Ga", "2a", 0, 0, 0]], "relaxed_in": "r²SCAN", "starting_structure": "a calculated one from the Materials Project"}, "ground_state": {"method": "r²SCAN", "program": "our DFT code", "energy_above_hull_meV_per_atom": 103, "magnetic_order": "ferromagnetic"}, "run_times": {"this_property": ["Our DFT code, r²SCAN single point with Bader charges (12 atoms, 600 k-points, spin-polarised): 28 s on 16 vCPUs (AMD EPYC)."]}}